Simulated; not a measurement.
{"what": "The least recoil energy that knocks SiF off a surface, as in sputtering and in the ion step of plasma atomic layer etching", "surface": "Si(100)-(2×1), with one Cl on each dimer atom, then modified (Cl replaced by F: 6 in the cell, or 5.1 per nm²)", "kick": "It's given to the group SiF, led by its Si, along the outward normal. All its atoms get the same velocity, whereas a real collision usually hits one. Of a recoil of the Si alone, only 60% would be the motion of the group as a whole, so its threshold could be quite different.", "series": "Other records change the material, its ending, the modifier, its coverage, the kicked atoms or the angle.", "method": "Born–Oppenheimer molecular dynamics in plane-wave PAW DFT, with r²SCAN in VASP, a cutoff of 400 eV and no dipole correction. It has a shifted 2×2 mesh, Gaussian smearing of 0.08 eV, whose free energy it follows, and the PAW files Cl, F, H and Si.", "search": "The kicked atoms are given one common velocity, and the rest start still, at 0 K. Velocity Verlet moves them on VASP's forces, with no thermostat and a time step that keeps each move under about 0.1 Å. As bonds stretch, the electrons are solved again from spin-polarised starts, and a lower state is taken. A trial near the threshold then goes back to about where that state became the lower. The energy that it still gains is added to the outward motion of the kicked atoms and their ligands. A trial ends once the leading atom has turned back, or has come clear, with whatever it carries, by 2.5 Å more than the covalent radii's sum and at least 4 Å, or by 0.8 Å less once it's over the whole slab and pulled by under 0.2 eV/Å. One that does neither in 1.6 ps or 700 steps, or that nears the slab's next image, counts as not leaving. One that is clear counts as leaving if it has energy to spare. That is its kinetic energy along the normal, less the binding that remains and the numerical drift of the total energy, of which a hot molecule, or one with atoms that weren't kicked, is charged only its rise's share. The binding comes from the slab and the fragment calculated apart, each neutral and as it stands. Kicks are tried until one that takes it off and one that doesn't lie within 6%. That assumes that a stronger kick never does less, which can fail where the atom runs into others or can take them with it. Where that seemed likely, a weaker kick was tried too.", "limits": "This is one site and one direction, and counts only the first flight. What leaves is taken to be neutral, and the electrons stay in their lowest state that was found. Their total spin is free to change, which a real flight may be too quick for, and would then cost more. There are no vibrations, which would spread the threshold, and no spin–orbit coupling, which would lower it for a heavy open-shell atom. It isn't the ion energy at which sputtering begins, since an ion passes on only part of its energy, and that has to be turned outwards.", "check_against_measurements": "Three thresholds in r²SCAN were checked against electron-beam damage. A threshold's largest part is the energy to free an atom, which was checked by 24 elements' cohesive energies, without zero-point or spin–orbit terms. In r²SCAN those are a mean of 0.36 eV (6%) off, and the differences between elements 0.51 eV (25%), of which 94% have the right sign. The three thresholds meet the marks that were set beforehand, but those differences miss theirs, of 20%, so a comparison between elemental solids is rough. Si's own cohesive energy is 4.67 eV, 0.2% over its sublimation enthalpy at 298 K (CODATA, 1989). Its bonds to other elements weren't checked.", "slab": "Cl₂F₆H₁₆Si₅₆, over 118 Å². The slab was cut from the bulk crystal, with 7 atomic layers and an H-capped back. The lowest 2 layers and their H are held. The modified layer is the lowest, in r²SCAN+rVV10 in our DFT code, of those that learned potentials proposed after 6,820 trial structures. A plasma leaves a layer that is less ordered, and often thicker. Its lattice is r²SCAN+rVV10's, from our DFT code. Its free atoms were relaxed in r²SCAN in VASP, to a largest force of 0.03 eV/Å.", "threshold_in_r²SCAN": {"eV": 8.12, "between_eV": [8.04, 8.482], "found": "where the spare energy vanishes, by interpolation", "the_Si_leaves_just_above_it_as": "SiF", "ratio_to_the_frozen_removal_energy": 1.29}, "the_kicked_atoms": {"about": "In r²SCAN, before the kick. Bonds are judged by distance, up to 1.25 times the covalent radii's sum, but none is counted between a compound's cations, and only one for an H on a non-metal. Bader's charges scatter by about 0.1 e between like atoms, and divide a bond between the host's own atoms unreliably.", "kicked_mass_Da": 47.1, "depth_of_the_Si_under_the_highest_atom_Å": 1.93, "bonds_to_the_rest_Å": {"Si–Si": [2.35, 2.35, 2.42]}, "bonds_within_the_group_Å": {"Si–F": [1.61]}, "Bader_charges_e": {"the_kicked_Si": 0.82, "the_whole_group": -0.03, "mean_of_the_atoms_that_hold_it": {"Si": 0.31}}, "the_slab's_gap_on_these_k_points_eV": 1.47}, "frozen_removal_energy": {"about": "The energy to take the kicked atoms far away with every atom frozen, theirs and the slab's, as single points on the r²SCAN structure. The slab and the free atoms are each neutral, and each the lowest that a few starting spins led to. The other methods start from r²SCAN's electronic states, and only rVV10 has long-range dispersion. Nothing relaxes, so it's more than a desorption energy.", "eV": {"r²SCAN": 6.31, "r²SCAN+rVV10": 6.49, "PBEsol": 6.16, "RPBE": 5.48, "HSE06": 6.44}, "the_methods": "agree that it costs energy", "spread_eV": 1.01, "spread_%_of_r²SCAN's": 16.0, "moments_in_r²SCAN_μB": {"free SiF": 1, "the slab that is left": 0.0}, "note": "A level of the slab's is partly filled, by the smearing or at only some k-points, so its moment isn't an isolated vacancy's."}, "trials_in_r²SCAN": [{"kick_eV": 8.04, "outcome": "SiF comes clear, but would fall back", "after_fs": 192, "steps_calculated": 75, "highest_rise_of_the_group's_centre_Å": 4.35, "kinetic_energy_along_the_normal_eV": 0.17, "binding_that_remains_eV": 0.2, "spare_eV": -0.1, "gained_by_changes_of_spin_state_eV": 0.02, "drift_of_the_total_energy_%_of_the_kick": 1.5}, {"kick_eV": 8.482, "outcome": "SiF leaves", "after_fs": 155, "steps_calculated": 66, "highest_rise_of_the_group's_centre_Å": 4.52, "kinetic_energy_along_the_normal_eV": 0.71, "binding_that_remains_eV": 0.21, "spare_eV": 0.42, "gained_by_changes_of_spin_state_eV": 0.02, "drift_of_the_total_energy_%_of_the_kick": 1.2}, {"kick_eV": 9.13, "outcome": "SiF leaves", "after_fs": 127, "steps_calculated": 67, "highest_rise_of_the_group's_centre_Å": 4.53, "drift_of_the_total_energy_%_of_the_kick": 1.2}], "the_slowest_flight_that_left": {"about": "In r²SCAN, after the kick of 8.482 eV. The rise, the kinetic energy and the pull are along the normal, for the centre of mass of the kicked atoms with any ligands that hung on them, less any that have broken away. Their moment is that within the PAW spheres, which hold only part of it.", "columns": ["fs", "rise_Å", "kinetic_energy_eV", "the_cell's_potential_energy_eV", "pull_back_eV_per_Å", "moment_μB"], "rows": [[9.0, 0.52, 7.47, 1.0, 3.5, 0.0], [18.85, 1.02, 5.33, 2.94, 4.64, 0.0], [30.7, 1.51, 3.38, 4.6, 2.3, 0.17], [45.44, 2.02, 2.54, 5.29, 1.09, 0.13], [61.2, 2.51, 2.05, 5.61, 1.11, 0.02], [80.99, 3.04, 1.5, 6.03, 0.93, 0.0], [103.2, 3.55, 1.1, 6.47, 0.63, 0.15], [126.07, 4.0, 0.86, 6.68, 0.4, 0.19], [155.49, 4.52, 0.71, 6.78, 0.15, 0.27]], "hardest_pull_eV_per_Å": 4.68, "at_a_rise_of_Å": 1.19, "as_SiF_comes_clear": {"angle_from_the_normal_deg": 27, "kinetic_energy_of_its_sideways_motion_eV": 0.18, "kinetic_energy_of_its_rotation_and_vibration_eV": 0.09, "kinetic_energy_of_the_slab_eV": 0.81, "largest_move_of_an_atom_of_the_slab_Å": 1.38}}, "tests_of_the_method": {"The frozen removal energy in r²SCAN on a Γ-centred 3×3 mesh": {"eV": 6.32, "difference_eV": 0.01, "difference_%": 0.2}}, "structure": {"about": "In Å, with atoms counted from 0.", "cell": [[10.872, 0.0, 0.0], [0.0, 10.872, 0.0], [0.0, 0.0, 24.9]], "symbols": ["Si", "Si", "Si", "Si", "Si", "Si", "Si", "Si", "Si", "Si", "Si", "Si", "Si", "Si", "Si", "Si", "H", "H", "H", "H", "H", "H", "H", "H", "H", "H", "H", "H", "H", "H", "H", "H", "Si", "Si", "Si", "Si", "Si", "Si", "Si", "Si", "Si", "Si", "Si", "Si", "Si", "Si", "Si", "Si", "Si", "Si", "Si", "Si", "Si", "Si", "Si", "Si", "Si", "Si", "Si", "Si", "Si", "Si", "Si", "Si", "Si", "Si", "Si", "Si", "Si", "Si", "Si", "Si", "F", "F", "F", "Cl", "F", "F", "Cl", "F"], "positions": [[5.436, 5.436, 2.927], [8.154, 8.154, 2.927], [5.436, 0.0, 2.927], [8.154, 2.718, 2.927], [0.0, 5.436, 2.927], [2.718, 8.154, 2.927], [0.0, 0.0, 2.927], [2.718, 2.718, 2.927], [9.513, 6.795, 4.286], [1.359, 9.513, 4.286], [9.513, 1.359, 4.286], [1.359, 4.077, 4.286], [4.077, 6.795, 4.286], [6.795, 9.513, 4.286], [4.077, 1.359, 4.286], [6.795, 4.077, 4.286], [4.63, 4.63, 2.004], [6.241, 6.241, 2.004], [7.348, 7.348, 2.004], [8.959, 8.959, 2.004], [4.632, 10.068, 2.0], [6.24, 0.804, 2.0], [7.35, 1.914, 2.0], [8.958, 3.522, 2.0], [0.804, 6.24, 2.0], [10.068, 4.632, 2.0], [3.522, 8.958, 2.0], [1.914, 7.35, 2.0], [0.805, 0.805, 2.004], [10.066, 10.066, 2.004], [1.913, 1.913, 2.004], [3.523, 3.523, 2.004], [8.172, 5.417, 5.644], [0.02, 8.132, 5.643], [8.133, 0.019, 5.644], [10.852, 2.739, 5.643], [1.36, 6.794, 7.072], [4.077, 9.513, 7.073], [1.36, 1.362, 6.93], [4.08, 4.077, 6.933], [0.0, 5.436, 8.466], [2.718, 8.155, 8.467], [0.0, 0.0, 8.251], [2.721, 2.72, 8.258], [4.132, 6.738, 9.738], [6.854, 9.453, 9.735], [4.017, 1.418, 9.735], [6.74, 4.133, 9.738], [3.216, 4.933, 10.938], [5.942, 7.648, 10.937], [2.205, 0.508, 10.934], [4.93, 3.223, 10.937], [13.61, -0.019, 5.644], [5.456, 2.698, 5.644], [13.571, -5.417, 5.644], [16.287, -2.698, 5.644], [6.795, 1.358, 7.073], [9.512, 4.077, 7.072], [6.792, -4.077, 6.933], [9.511, -1.362, 6.93], [5.436, 0.0, 8.47], [8.154, 2.717, 8.467], [5.436, -5.436, 8.266], [8.151, -2.72, 8.258], [9.575, 1.297, 9.727], [12.289, 4.018, 9.728], [9.454, -4.018, 9.728], [12.168, -1.297, 9.727], [8.666, -0.509, 10.934], [11.368, 2.221, 10.937], [7.655, -4.934, 10.938], [10.375, -2.222, 10.937], [8.277, -0.12, 12.447], [2.823, 5.325, 12.45], [2.594, 0.119, 12.447], [10.882, -2.726, 12.867], [5.551, 8.041, 12.449], [8.047, -5.325, 12.45], [10.861, 2.727, 12.866], [5.32, 2.83, 12.449]], "held_atoms": [0, 1, 2, 3, 4, 5, 6, 7, 8, 9, 10, 11, 12, 13, 14, 15, 16, 17, 18, 19, 20, 21, 22, 23, 24, 25, 26, 27, 28, 29, 30, 31], "kicked_atoms": [48, 73], "direction_of_the_kick": [0, 0, 1], "moves_of_over_0.2_Å_by_the_end_of_the_trial_at_8.482_eV": {"Si 43": [0.11, 0.09, 0.15], "Si 44": [-0.36, -0.25, 0.0], "Si 46": [0.13, 0.08, 0.26], "Si 47": [-0.08, -0.12, 0.26], "Si 48": [-0.16, -0.05, 4.73], "Si 49": [-0.26, -0.18, 0.04], "Si 51": [0.4, -0.39, 0.65], "Si 62": [-0.09, -0.09, 0.16], "Si 64": [0.09, 0.16, 0.14], "Si 65": [0.27, 0.39, -0.02], "Si 69": [0.19, 0.31, 0.07], "F 73": [1.23, -1.27, 4.23], "F 76": [-0.05, -0.19, 0.08], "F 79": [0.99, -0.97, -0.03]}}, "run_times": ["r²SCAN relaxation in VASP (80 atoms): 431 s on 32 vCPUs (AMD EPYC).", "single point in VASP (r²SCAN), 7 runs (78 to 80 atoms): 76 to 581 s each on 32 vCPUs (AMD EPYC, Intel Xeon).", "single points of a free atom or molecule in VASP, in several spin states (r²SCAN), 4 runs (2 atoms): 35 to 54 s each on 16 vCPUs (AMD EPYC).", "a leg of a r²SCAN trajectory in VASP, 8 runs (80 atoms): 2,113 to 4,714 s each on 32 vCPUs (AMD EPYC, Intel Xeon).", "single points in VASP (r²SCAN, r²SCAN+rVV10, PBEsol, RPBE), 2 runs (78 to 80 atoms): 190 to 574 s each on 32 vCPUs (AMD EPYC).", "single points of a free atom or molecule in VASP, in several spin states (r²SCAN, r²SCAN+rVV10, PBEsol, RPBE) (2 atoms): 49 s on 16 vCPUs (AMD EPYC).", "r²SCAN single point in VASP, with Bader's charges by critic2 (80 atoms): 143 s on 32 vCPUs (AMD EPYC).", "single points in VASP (r²SCAN, HSE06), 2 runs (78 to 80 atoms): 1,137 to 1,147 s each on 32 vCPUs (AMD EPYC, Intel Xeon).", "single points of a free atom or molecule in VASP, in several spin states (r²SCAN, HSE06) (2 atoms): 52 s on 16 vCPUs (Intel Xeon)."]}